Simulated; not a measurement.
{"formula": "AlP", "space_group": "F-43m", "property": "lattice thermal conductivity", "of": {"temperature_K": 300}, "method": {"name": "the phonons' Boltzmann equation with three-phonon, four-phonon and isotope scattering, and wave-like tunnelling between branches, on forces from r²SCAN", "program": "The DFT code, phono3py 4.13 and FourPhonon 1.3, with our own scripts for the force constants", "known_error": "In our test of r²SCAN near 300 K on 44 crystals that are bonded in three dimensions, it lay typically 13% above single crystals' measured values and 50% above polycrystals', and one in ten was off by a factor of 2."}, "notes": ["The conductivity is a mean over directions, for the perfect lattice as it is at 0 K, whether or not that survives to this temperature.", "The force constants were fitted to the forces in 76 randomly displaced supercells, with Born charges found by perturbation theory with r²SCAN.", "The strongest bonds set the cubic forces' share, which says little of a loosely held atom.", "The carriers' medians are weighted by the heat that each mode carries, and that of the free path needn't be the product of the other two. These medians follow whichever modes still carry the heat, so more scattering can raise them.", "Branches are counted from the lowest at each wavevector.", "The phonons' mesh has 9,261 wavevectors, and a listed mode's share of the heat is that of all its equivalent wavevectors together. The modes nearest Γ also stand for the longer waves that the mesh misses, so their shares, and those of the lowest frequencies, depend on the mesh.", "The grains' walls are taken to scatter every phonon.", "Wavevectors q are in the reciprocal axes of the conventional cell.", "The remaining notes are on the crystal's structure and ground state.", "The gap in r²SCAN is typically 20 to 30% too narrow, by our tests."], "values": {"conductivity_W_per_m_K": 110, "isotopically_pure_conductivity_W_per_m_K": 110, "conductivity_in_100_nm_grains_W_per_m_K": 37, "lattice_thermal_diffusivity_mm2_per_s": 65, "isochoric_heat_capacity_MJ_per_m3_K": 1.65, "heat_carriers": {"median_free_path_nm": 190, "median_speed_km_per_s": 4.3, "median_lifetime_ps": 35, "percent_of_heat_capacity_that_carries_half_the_heat": 2.9}, "frequency_below_which_heat_is_carried_cm-1": {"50%": 112, "90%": 201}, "percent_of_heat_by_frequency_cm-1": {"0 to 50": 19, "50 to 100": 26, "100 to 150": 23, "150 to 200": 21, "200 to 250": 5, "250 to 300": 2, "over 300": 4}, "percent_of_heat_by_branch": {"1": 31, "2": 36, "3": 31, "4": 2, "5": 0, "6": 1}, "modes_that_carry_the_most_heat": [{"branch": 3, "at": "q = (1/7, 1/21, 1/21)", "equivalent_wavevectors": 24, "frequency_cm-1": 78, "speed_km_per_s": 8.2, "lifetime_ps": 140, "percent_of_heat": 3.0}, {"branch": 3, "at": "q = (2/21, 0, 0)", "equivalent_wavevectors": 6, "frequency_cm-1": 44, "speed_km_per_s": 7.6, "lifetime_ps": 460, "percent_of_heat": 2.8}, {"branch": 3, "at": "q = (2/21, 2/21, 0)", "equivalent_wavevectors": 12, "frequency_cm-1": 68, "speed_km_per_s": 8.1, "lifetime_ps": 240, "percent_of_heat": 2.6}, {"branch": 3, "at": "q = (1/21, 1/21, 1/21)", "equivalent_wavevectors": 8, "frequency_cm-1": 44, "speed_km_per_s": 8.8, "lifetime_ps": 210, "percent_of_heat": 2.4}, {"branch": 1, "at": "q = (1/21, 1/21, 1/21)", "equivalent_wavevectors": 8, "frequency_cm-1": 22, "speed_km_per_s": 4.2, "lifetime_ps": 810, "percent_of_heat": 2.1}, {"branch": 2, "at": "q = (1/21, 1/21, 1/21)", "equivalent_wavevectors": 8, "frequency_cm-1": 22, "speed_km_per_s": 4.2, "lifetime_ps": 810, "percent_of_heat": 2.1}, {"branch": 1, "at": "q = (5/21, 1/7, 1/21)", "equivalent_wavevectors": 48, "frequency_cm-1": 68, "speed_km_per_s": 4.2, "lifetime_ps": 170, "percent_of_heat": 1.7}, {"branch": 1, "at": "q = (1/7, 1/21, 1/21)", "equivalent_wavevectors": 24, "frequency_cm-1": 44, "speed_km_per_s": 4.9, "lifetime_ps": 190, "percent_of_heat": 1.5}], "heat_capacity_weighted_anharmonic_linewidth_percent_of_frequency": 0.28, "cubic_forces_at_classical_thermal_displacements_percent_of_harmonic": 16, "four_phonon_percent_of_heat_carrying_phonons_scattering": 9, "tunnelling_percent_of_conductivity": 0}, "measured": ["Measured: thermal conductivity 92 W/(m K) (sphalerite, 300 K).", "Measured: thermal conductivity 0.9 W/(cm K) (zincblende)."], "structure": {"cell": {"a": 5.479}, "sites": [["Al", "4a", 0, 0, 0], ["P", "4c", 0.25, 0.25, 0.25]], "relaxed_in": "r²SCAN", "starting_structure": "a measured one from the Crystallography Open Database"}, "ground_state": {"method": "r²SCAN", "program": "dft", "energy_above_hull_meV_per_atom": 0, "magnetic_order": "none"}, "notes_on_the_results": {"notes": ["The conductivity would be 11% higher without four-phonon scattering, and 3% lower in the relaxation-time approximation.", "Our own correction for the longest sound waves, which phono3py's mesh samples poorly, gives 7% of the conductivity.", "A separate calculation of its harmonic spectrum, by frozen waves, found no imaginary mode at its own wavevectors."]}, "run_times": {"this_property": ["Drawing of randomly displaced supercells: 1 s on 4 vCPUs (AMD EPYC).", "r²SCAN single point, 70 runs: from 4 s (18 atoms, 20 k-points) to 24 s (26 atoms, 18 k-points) on 4 vCPUs, summing to 12 min.", "r²SCAN single point, 10 runs: from 5 s (28 atoms, 18 k-points) to 14 s (30 atoms, 32 k-points) on 16 vCPUs, summing to 75 s.", "r²SCAN DFPT permittivity and Born charges with their ground state (2 atoms, 6×6×6 k-mesh, 6×6×6 k-mesh for the field's response in a reduced basis): 8 s on 4 vCPUs (Intel Xeon 6975P-C).", "phono3py and FourPhonon, phonon Boltzmann transport with three-phonon scattering and randomly sampled four-phonon processes, after a fit of force constants to given forces (2 atoms, 9,261 three-phonon q-points): 2.2 min on 16 vCPUs (AMD EPYC).", "Together these used 1.7 vCPU-hours."]}}